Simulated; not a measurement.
{"material": "amorphous W₆₁Si₁₇Zr₁₃Ti₉", "family": "amorphous metals", "design": {"base": "W", "second": "Si", "second_percent": 17, "third": "Ti", "third_percent": 9, "fourth": "Zr", "fourth_percent": 13}, "nominal_atomic_percent": {"Si": 17.0, "Ti": 9.0, "W": 61.0, "Zr": 13.0}, "method": "One cell of this glass, which learned potentials quenched from the melt and DFT then relaxed. One cell's values scatter about the glass's. So fast a quench leaves more disorder than a real glass has, and the composition may really crystallise or unmix. VASP then calculated the cells in r²SCAN at one k-point, without spin. A cell counts as relaxed if no force is over 0.15 eV/Å. A learned potential proposes how the ions follow a strain, and directions in which it slides are pinned. That can leave one cell's modulus a fifth too high. The moduli are Voigt's averages, an upper bound. Neighbours are counted within the mean of their solid-angle shells, and their means are over the atoms. The mean bond length is over all those pairs. The check against measurements used each kind of bond's median instead, and not this mean. The formation energy is from the elements' crystals and molecules, whose runs had their own cutoff and k-meshes, with no correction.", "check_against_measurements": {"summary": "Against measurements on amorphous metals, this method's mean error, and its root-mean-square error in a change, were: density 3% high and 9% (31 cases); Young's modulus 9% low and 17% (58 cases, and 2 with no value). Over amorphous materials of all sorts, they were 1% high and 2% for 50 bond lengths, and 1% high and 13% for 53 coordination numbers. No formation energy or thermal conductivity was compared. Magnetisations were compared almost only for alloys rich in Fe, Co and Ni. The spins start parallel, so a dilute alloy can keep a moment here and really be no ferromagnet, as Co₄₅Y₅₅ did, with 0.12 T.", "properties": {"density": {"bar": "missed, with an error in a change of 9%, against a bar of 5.5% and 80% for predicting no change", "least_change_taken_as_resolved": "10%"}, "Young's modulus": {"bar": "missed, with an error in a change of 17% (20% among films), against a bar of 11% and 81% for predicting no change", "least_change_taken_as_resolved": "22%"}}}, "atoms_in_the_cell": {"Si": 17, "Ti": 9, "W": 61, "Zr": 13}, "density_g_per_cm3": 13.278, "youngs_modulus_gpa": null, "mean_coordination": 12.24, "mean_bond_length_angstrom": 2.905, "formation_energy_ev_per_atom": 0.059, "bulk_modulus_gpa": null, "shear_modulus_gpa": null, "failures": [], "structure_from_the_learned_potential": {"cubic_cell_side_angstrom": 11.849, "positions_angstrom": {"Si": [[1.211, 0.193, 9.896], [5.324, 1.283, 3.769], [8.722, 7.828, 10.024], [3.567, 1.13, 9.628], [1.589, 5.666, 10.534], [10.455, 6.092, 1.283], [1.13, 6.27, 6.41], [11.643, 11.213, 2.779], [4.52, 3.023, 8.276], [4.533, 9.481, 0.201], [9.864, 2.905, 4.766], [6.704, 11.168, 3.302], [5.552, 5.205, 7.014], [7.589, 2.932, 11.137], [4.457, 8.009, 9.634], [0.747, 3.22, 7.44], [2.251, 7.763, 2.327]], "Ti": [[2.944, 7.529, 4.885], [10.637, 1.789, 2.446], [1.849, 0.753, 2.622], [5.609, 0.142, 6.292], [8.065, 11.334, 7.983], [2.223, 3.37, 9.543], [3.854, 5.536, 2.297], [2.338, 1.476, 0.007], [1.963, 9.834, 3.632]], "W": [[9.65, 4.183, 10.211], [0.496, 8.726, 6.004], [10.471, 9.462, 4.042], [11.13, 4.529, 3.106], [9.305, 6.062, 8.185], [0.578, 9.607, 10.534], [1.783, 5.191, 4.17], [5.01, 9.692, 4.745], [4.15, 2.361, 1.732], [6.108, 0.917, 8.97], [5.447, 7.068, 0.067], [2.648, 7.725, 11.584], [10.542, 11.464, 9.447], [7.818, 11.823, 10.916], [4.389, 7.432, 7.046], [9.176, 11.046, 1.984], [7.696, 5.809, 11.048], [9.651, 1.57, 11.753], [0.038, 5.244, 8.584], [5.976, 3.627, 3.24], [2.214, 10.342, 0.713], [10.259, 10.307, 6.715], [7.85, 10.415, 5.428], [4.336, 11.253, 2.215], [10.808, 5.365, 5.67], [9.436, 7.664, 5.789], [8.895, 1.752, 9.13], [9.248, 6.721, 3.367], [0.701, 11.427, 5.276], [10.002, 3.55, 7.389], [3.026, 10.044, 6.421], [8.198, 8.757, 7.755], [10.785, 8.476, 8.526], [3.431, 3.112, 4.314], [9.596, 9.899, 11.285], [4.822, 8.29, 2.56], [5.561, 2.794, 5.984], [6.549, 7.565, 5.433], [6.685, 6.224, 2.565], [8.084, 1.77, 6.582], [1.124, 5.893, 1.306], [3.293, 0.36, 4.727], [7.793, 1.568, 4.059], [6.869, 10.019, 1.049], [4.939, 0.076, 11.538], [1.691, 3.37, 2.213], [3.091, 4.367, 0.116], [5.918, 4.399, 0.645], [0.153, 7.191, 3.899], [11.756, 11.837, 0.302], [5.679, 9.615, 7.437], [7.655, 8.781, 3.367], [11.601, 2.22, 9.595], [8.515, 7.819, 0.785], [10.037, 0.295, 4.702], [6.589, 6.911, 8.682], [4.955, 2.704, 10.834], [4.823, 5.55, 4.695], [11.047, 1.07, 7.147], [2.997, 4.564, 6.774], [0.886, 10.529, 7.931]], "Zr": [[11.528, 8.738, 1.405], [11.734, 3.667, 0.116], [11.123, 6.906, 10.77], [4.371, 5.397, 9.643], [6.875, 1.35, 1.436], [3.424, 10.409, 9.474], [8.645, 4.007, 1.745], [2.556, 1.238, 7.212], [7.862, 4.72, 5.264], [1.879, 7.667, 8.577], [6.577, 9.558, 10.139], [0.682, 2.472, 4.901], [7.162, 3.906, 8.609]]}}, "structure_relaxed_by_dft": {"cubic_cell_side_angstrom": 11.851, "positions_angstrom": {"Si": [[1.191, 0.302, 9.838], [5.348, 1.281, 3.78], [8.654, 7.812, 9.986], [3.607, 1.131, 9.606], [1.543, 5.638, 10.491], [10.358, 6.036, 1.172], [1.259, 6.329, 6.385], [11.573, 11.219, 2.832], [4.522, 3.037, 8.277], [4.528, 9.478, 0.144], [9.825, 3.052, 4.632], [6.801, 11.184, 3.31], [5.533, 5.168, 7.043], [7.623, 3.014, 11.187], [4.441, 7.999, 9.615], [0.777, 3.245, 7.433], [2.204, 7.812, 2.27]], "Ti": [[2.998, 7.593, 4.775], [10.612, 1.779, 2.456], [1.83, 0.664, 2.57], [5.658, 0.123, 6.325], [8.085, 11.208, 8.151], [2.233, 3.335, 9.57], [3.806, 5.584, 2.206], [2.396, 1.384, 0.009], [1.951, 9.853, 3.6]], "W": [[9.686, 4.211, 10.196], [0.498, 8.748, 6.061], [10.463, 9.494, 4.153], [11.187, 4.572, 3.051], [9.311, 6.032, 8.185], [0.592, 9.635, 10.604], [1.821, 5.162, 4.148], [5.056, 9.742, 4.673], [4.187, 2.329, 1.716], [6.138, 0.915, 8.945], [5.481, 7.073, 0.047], [2.599, 7.733, 11.572], [10.557, 11.501, 9.511], [7.779, 11.799, 10.934], [4.289, 7.341, 7.052], [9.165, 11.086, 1.923], [7.671, 5.783, 11.008], [9.643, 1.54, 11.787], [0.013, 5.323, 8.462], [5.992, 3.633, 3.251], [2.247, 10.258, 0.789], [10.215, 10.373, 6.738], [7.836, 10.376, 5.449], [4.411, 11.237, 2.194], [10.919, 5.334, 5.677], [9.444, 7.627, 5.733], [8.896, 1.744, 9.159], [9.297, 6.667, 3.356], [0.739, 11.397, 5.335], [10.022, 3.485, 7.349], [3.068, 10.084, 6.405], [8.109, 8.624, 7.643], [10.655, 8.706, 8.631], [3.438, 3.089, 4.265], [9.518, 9.836, 11.254], [4.794, 8.297, 2.492], [5.582, 2.77, 5.975], [6.488, 7.593, 5.316], [6.599, 6.195, 2.679], [8.163, 1.691, 6.609], [1.089, 5.907, 1.27], [3.316, 0.34, 4.723], [7.809, 1.59, 4.097], [6.844, 9.974, 1.073], [4.989, 0.087, 11.503], [1.711, 3.295, 2.209], [3.025, 4.301, 0.112], [5.9, 4.422, 0.654], [0.228, 7.217, 3.948], [11.746, 0.0, 0.342], [5.62, 9.543, 7.378], [7.802, 8.798, 3.325], [11.582, 2.333, 9.63], [8.438, 7.778, 0.765], [10.109, 0.394, 4.775], [6.556, 6.847, 8.673], [4.956, 2.722, 10.821], [4.835, 5.522, 4.696], [11.237, 1.018, 7.319], [3.033, 4.598, 6.761], [0.899, 10.526, 7.951]], "Zr": [[11.381, 8.735, 1.478], [11.673, 3.634, 0.196], [11.125, 6.967, 10.732], [4.362, 5.376, 9.694], [6.897, 1.335, 1.459], [3.39, 10.436, 9.506], [8.642, 3.977, 1.811], [2.608, 1.258, 7.184], [7.832, 4.777, 5.385], [1.855, 7.721, 8.633], [6.541, 9.54, 10.127], [0.636, 2.442, 4.892], [7.172, 3.851, 8.588]]}}, "notes_on_the_results": {"why_null": "Values of youngs_modulus_gpa, bulk_modulus_gpa and shear_modulus_gpa that aren't known to be sound are left out."}, "run_times": ["melt and quench on the learned potential PET-MAD-S 1.6, 6 runs (100 atoms): 3,645 to 4,302 s each on 4 vCPUs (AMD EPYC, Intel Xeon).", "r²SCAN relaxation in VASP, 6 runs (100 atoms): 1,133 to 3,532 s each on 16 vCPUs (AMD EPYC, Intel Xeon).", "r²SCAN elastic constants in VASP, 6 runs (100 atoms): 1,477 to 2,696 s each on 16 vCPUs (AMD EPYC, Intel Xeon)."]}